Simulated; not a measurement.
{"formula": "C16H16Ag2F6N2O6S4", "space_group": "P-1", "property": "Bader charges", "method": {"name": "r²SCAN+rVV10, with Bader's analysis of the density", "program": "our DFT code", "known_error": "In our tests on over 100 crystals, our DFT code's and VASP's mean charges of an element differed by 0.01 e in the median, and by about 0.3 e at most, in perchlorates, where our DFT code's match a calculation with all the electrons."}, "notes": ["Sites are numbered by element in the order of the structure's list, and are given only where an element's atoms differ by 0.05 e or more.", "A Bader charge is not an oxidation state: in a salt it's usually smaller, and in an alloy it also counts how the atoms share the space.", "Our own script averages the atoms' charges, and gives any maximum of the density on a bond between two like atoms of a non-metal or metalloid to those atoms.", "The remaining notes are on the crystal's structure and ground state.", "r²SCAN+rVV10 puts Cu's and Ag's filled d levels too high, so such a compound's gap is typically 0.6 to 1.1 eV too narrow, and can close."], "structure": {"cell": {"a": 5.611, "b": 9.755, "c": 10.908, "alpha": 93.4, "beta": 96.98, "gamma": 105.44}, "sites": [["Ag", "2i", 0.1016, 0.4287, 0.4133], ["C", "2i", 0.0057, 0.0789, 0.5104], ["C", "2i", 0.0368, 0.2656, 0.9244], ["C", "2i", 0.1167, 0.3442, 0.7263], ["C", "2i", 0.1398, 0.6582, 0.0765], ["C", "2i", 0.1687, 0.2672, 0.8248], ["C", "2i", 0.1754, 0.5819, 0.1767], ["C", "2i", 0.2689, 0.1663, 0.5629], ["C", "2i", 0.4623, 0.0896, 0.1839], ["O", "2i", 0.2115, 0.2551, 0.2669], ["O", "2i", 0.3575, 0.7096, 0.6359], ["O", "2i", 0.4433, 0.6386, 0.8455], ["N", "2i", 0.0517, 0.5813, 0.2748], ["H", "2i", 0.0735, 0.2073, 1.0026], ["H", "2i", 0.052, 0.8816, 0.577], ["H", "2i", 0.1241, 0.9075, 0.4257], ["H", "2i", 0.2449, 0.6549, 0], ["H", "2i", 0.3114, 0.2113, 0.8247], ["H", "2i", 0.3064, 0.5177, 0.1794], ["H", "2i", 0.3408, 0.1263, 0.6468], ["H", "2i", 0.3998, 0.1686, 0.4963], ["S", "2i", 0.294, 0.3545, 0.6004], ["S", "2i", 0.4701, 0.2702, 0.2489], ["F", "2i", 0.3082, 0.9187, 0.8288], ["F", "2i", 0.3206, 0.0552, 0.0727], ["F", "2i", 0.3668, -0.0083, 0.2594]], "relaxed_in": "r²SCAN+rVV10", "starting_structure": "a measured one from the Crystallography Open Database"}, "values": {"mean_charges_e": {"Ag": 0.59, "C": 0.33, "O": -1.39, "N": -1.29, "H": 0.08, "S": 1.79, "F": -0.68}, "charges_of_unlike_sites_e": {"C1": 0.03, "C2": -0.01, "C3": 0.45, "C4": -0.02, "C5": 0.01, "C6": 0.5, "C7": -0.1, "C8": 1.8, "H1": 0.11, "H2": 0.04, "H3": 0.02, "H4": 0.14, "H5": 0.07, "H6": 0.12, "H7": 0.06, "H8": 0.1, "S1": 0.08, "S2": 3.5}, "mean_basin_volumes_Å3": {"Ag": 19.8, "C": 9.2, "O": 17.1, "N": 13.3, "H": 6.1, "S": 12.4, "F": 15.5}}, "ground_state": {"method": "r²SCAN+rVV10", "program": "our DFT code", "energy_above_hull_meV_per_atom": 287, "magnetic_order": "none"}, "notes_on_the_results": {"notes": ["The basins leave out 2% of the cell, where the density is under 0.001 electrons per bohr³.", "The remaining notes are on the crystal's structure and ground state.", "Its volume ends 6% smaller than in the measured structure from which it began. The calculation leaves out thermal and zero-point expansion."]}, "run_times": {"this_property": ["Our DFT code, r²SCAN+rVV10 single point with Bader charges (52 atoms, 84 k-points): 46 s on 16 vCPUs (AMD EPYC)."]}}